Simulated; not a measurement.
{"formula": "V2Ni6Ru", "space_group": "C2/m", "property": "electric field gradients and quadrupole couplings", "method": {"name": "r²SCAN", "program": "our DFT code", "known_error": "In our tests on 74 crystals, none a known magnet or with a U, 83 quadrupole couplings lay typically 10% from the measured ones, but small ones can be far off, and in four salts with nearly degenerate d orbitals Fe's Mössbauer splittings were mostly 1.6 to 3 times too large."}, "notes": ["The gradients are for atoms at rest. Vzz is the tensor's principal value of largest size. A coupling is the size of eQVzz/h, for the isotope's tabulated quadrupole moment Q (Stone, IAEA, INDC(NDS)-0833, 2021). A site's number counts its element's sites in the structure's order.", "The gradients are those of the magnetic state, whose order, uneven filling of the orbitals or slight distortion can give a site a gradient or an asymmetry that the structure's symmetry forbids. Where it makes a site's atoms differ, the largest is given. An NQR line leaves out the hyperfine field of that order, which would split it."], "caution": "Some of these results are doubtful; see the notes after them.", "structure": {"cell": {"a": 8.159, "b": 3.497, "c": 7.601, "beta": 110.82}, "sites": [["V", "4i", 0.3312, 0, 0.7707], ["Ni", "4i", 0.0034, 0, 0.6647], ["Ni", "4i", 0.3324, 0, 0.1123], ["Ni", "4i", 0.3333, 0, 0.4467], ["Ru", "2a", 0, 0, 0]], "relaxed_in": "r²SCAN", "starting_structure": "a calculated one from the Alexandria database"}, "values": {"sites": {"V": {"Vzz_1e21_V_per_m2": 0.29, "asymmetry": 0.69, "Vzz_axis": "towards a neighbouring Ni", "isotope": "51V", "quadrupole_coupling_size_MHz": 0.366, "highest_NQR_line_MHz": 0.075}, "Ni1": {"Vzz_1e21_V_per_m2": -0.65, "asymmetry": 0.21, "isotope": "61Ni", "quadrupole_coupling_size_MHz": 2.53, "highest_NQR_line_MHz": 1.27}, "Ni2": {"Vzz_1e21_V_per_m2": -1.64, "asymmetry": 0.23, "isotope": "61Ni", "quadrupole_coupling_size_MHz": 6.41, "highest_NQR_line_MHz": 3.23}, "Ni3": {"Vzz_1e21_V_per_m2": -1.41, "asymmetry": 0.57, "isotope": "61Ni", "quadrupole_coupling_size_MHz": 5.51, "highest_NQR_line_MHz": 2.9}, "Ru": {"Vzz_1e21_V_per_m2": -10.4, "asymmetry": 0.05, "isotope": "101Ru", "quadrupole_coupling_size_MHz": 116, "highest_NQR_line_MHz": 34.7}}}, "ground_state": {"method": "r²SCAN", "program": "our DFT code", "energy_above_hull_meV_per_atom": 45, "magnetic_order": "ferrimagnetic", "kind_of_order_is_decided_in_this_method": false}, "notes_on_the_results": {"notes": ["By Löwdin's projections, V's d orbitals hold 3.96 electrons, and dxy + dx²−y² − (dxz + dyz)/2 − dz² is 0.00, with z along the axis of Vzz. These counts move charge from anions to cations, so they compare only between sites with like neighbours, and to about 0.03 electron. A positive imbalance makes Vzz more positive, but uneven p orbitals, which aren't counted, often outweigh it.", "The gradient at Ni1, Ni2 and Ni3 is less sure than the known error says. In our repeats of gradients over 0.3 × 10²¹ V/m² that passed our other checks, our DFT code's and VASP's sizes differed by over a quarter at 17 of 48 sites of Ni and 12 of 44 of Ir, against 4% of all others.", "At Ni1, Ni2, Ni3 and Ru, a coarser mesh of k-points may change the gradient by up to a quarter, or by 0.04 × 10²¹ V/m² where it is small.", "The remaining notes are on the crystal's structure and ground state.", "The magnetic order is undecided, since the lowest states are too close to rank with confidence. DFT often gives a metal weak moments that the real one lacks, so this one's may not be real."]}, "run_times": {"this_property": ["Our DFT code, r²SCAN single point with electric field gradients, 2 runs (9 atoms, spin-polarised): 1.8 min (1,944 k-points) and 5.0 min (4,200 k-points) on 16 vCPUs (AMD EPYC).", "Our DFT code, r²SCAN single point (9 atoms, 980 k-points, spin-polarised): 65 s on 16 vCPUs (AMD EPYC).", "Together these used 2.1 vCPU-hours."]}}